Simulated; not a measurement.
{"material": "amorphous SiO₂/largely crystalline HfO₂ with an oxide layer of 50% Tm and 50% Zr", "family": "dipole layers between amorphous silica and largely crystalline hafnia", "design": {"dopant": "Tm", "codopant": "Zr", "share": 50}, "added_cations_1e14_per_cm2": {"Tm": 3.63, "Zr": 3.63}, "method": "Learned potentials made this structure. NEP89 quenched the two films, and PET-MAD relaxed them, and then, with every mass set to 25 u, melted the middle of the stack at 5000 K, held it at 3200 K for 4.5 ps, cooled it to 1400 K in 9 ps and then to 100 K, and relaxed it. r²SCAN in our DFT code at 500 eV (PAW, Γ point, dipole correction) then relaxed it for up to 12 steps, towards 0.12 eV/Å. Atoms tagged 0 stayed where the potentials put them, and those tagged 2 moved as one body. The undoped stacks' and crystalline oxides' values were calculated beforehand in our DFT code, with the same PAW files. A threshold shift is the vacuum step of a blank, which is the same stack with a layer of HfO₂, less this stack's. The learned potential is poor for open 4f shells, so it melted Lu in place of Tm, and only the DFT relaxation tells the two apart. There Tm is trivalent, with its 4f electrons held in the core, so their levels are left out of the gap.", "check_against_measurements": "This method missed its check: for six elements, differences between mean shifts were 0.32 V off, where 0.25 was allowed and predicting no change gives 0.44. That supports a large change's direction, and not its size. The other quantities are unchecked. No measured shift was compared for Tm. No measured shift was compared for Zr.", "limits": "There is no silicon channel, gate metal or fixed charge, and the layer was put at the interface by hand. The potentials have no explicit long-range electrostatics. PET-MAD's energies favour large dipoles more than r²SCAN's do, so it probably exaggerates differences between layers. The slab's free faces can set its gap. The melt's height is fixed by an assumed volume for each oxide, which the added thickness mostly repeats.", "note": "This is one small glass. Its step scatters from glass to glass by 0.6 to 1.2 V, depending on the layer, so only the mean of many is a prediction. A state's shares are as our DFT code divides it among the atoms, and another division would give other shares.", "caution": "Some of these results are doubtful; see the notes after them.", "zero_of_the_shifts": "The blank only adds HfO₂ to HfO₂, which should shift nothing, yet its vacuum step lies 0.26 ± 0.05 V from that of the stack with no layer, for an unknown cause. So the zero of these shifts is unsure by about that much, and those from the blank were mostly more negative than the measured ones. This layer's mean shift is negative from the blank and positive from the stack with no layer, so the calculation doesn't show which way it moves a threshold.", "threshold_shift_of_all_cells_V": {"mean": -0.135, "standard_error": 0.071, "cells": 128, "mean_from_the_stack_with_no_layer": 0.13}, "r2SCAN": {"vacuum_step_hafnia_less_silica_eV": -1.572, "slab_gap_eV": 4.184, "highest_filled_state_shares": {"O": 0.95, "Si": 0.0, "Hf": 0.02, "Tm": 0.01, "Zr": 0.01}, "lowest_empty_state_shares": {"O": 0.39, "Si": 0.0, "Hf": 0.61, "Tm": 0.0, "Zr": 0.0}, "threshold_shift_V": 0.546, "largest_force_left_eV_per_angstrom": 0.143, "dopants": {"Tm": {"effective_coordination_number": 5.8, "oxygen_bond_angstrom": 2.216, "share_of_its_oxygens_on_Si": 0.42, "share_of_its_oxygens_on_Hf": 0.47}, "Zr": {"effective_coordination_number": 5.08, "oxygen_bond_angstrom": 2.074, "share_of_its_oxygens_on_Si": 0.42, "share_of_its_oxygens_on_Hf": 0.42}}, "Si_O_Si_bridges": 42, "oxygens_on_one_Si": 12, "O_O_bonds": 0}, "structure_from_the_learned_potentials": {"cell_angstrom": [10.5, 10.5, 29.0], "elements": "O Si O Si O O O O O O Si O Si O O O O Si O Si O O O Si O O Si O O O O Si Si Si O O Si O Si O O O O O O O Si Si Si O Si O Si Si O Si O O O O Si O Si Si O O O O O O Si O O Hf O O O O O O O Hf O O Hf O O Hf Hf Hf Hf O O O O O Hf O O O O O Hf O Hf Hf Hf O Hf O Hf Hf O O O Hf O Hf Hf O O O O Hf O O O O O O Hf O O Hf O O Hf O O Hf Hf O O O Tm O O O Zr O O O O O O O Tm Tm Zr Zr O O O Tm Zr O", "tags": "1000110001011011010110111001100111110001110011100010011110000100000001001121121222111222111222112121122121211221121121122122122221122211211222111111111111111111111111", "positions_angstrom": [[1.322, 2.949, 10.257], [8.499, 0.38, 6.39], [6.005, 5.307, 7.982], [9.253, 5.872, 6.925], [6.392, 7.219, 14.141], [6.937, 3.553, 9.862], [2.183, 1.842, 8.17], [8.112, 10.235, 7.833], [0.698, 2.908, 6.25], [6.079, 9.046, 9.326], [9.8, 2.844, 7.097], [9.424, 5.547, 10.524], [0.982, 1.693, 9.283], [5.594, 0.103, 7.363], [2.351, 2.672, 12.666], [4.914, 6.669, 10.324], [1.512, 9.627, 7.839], [6.072, 7.845, 10.438], [10.091, 1.973, 8.434], [9.1, 7.012, 9.822], [4.506, 4.166, 9.863], [7.318, 10.379, 5.378], [6.978, 1.001, 9.703], [4.384, 5.276, 11.075], [5.082, 9.656, 13.977], [7.854, 5.862, 6.092], [1.434, 7.113, 6.075], [2.492, 6.062, 15.539], [2.34, 8.525, 9.846], [1.994, 0.681, 5.81], [9.397, 4.352, 7.463], [2.333, 4.527, 15.997], [2.978, 7.518, 15.015], [1.777, 3.734, 11.595], [8.281, 4.527, 12.889], [6.349, 3.121, 14.584], [5.011, 2.874, 6.175], [5.503, 6.865, 5.874], [4.252, 7.87, 5.882], [7.599, 7.287, 10.383], [1.744, 0.699, 15.17], [0.825, 0.278, 10.066], [9.069, 6.907, 8.188], [4.816, 9.271, 5.166], [10.168, 8.2, 10.142], [2.781, 5.02, 11.417], [7.378, 2.23, 10.699], [2.5, 8.381, 8.231], [2.096, 2.129, 6.566], [8.59, 2.023, 6.367], [0.956, 9.184, 10.551], [5.71, 4.23, 5.594], [5.738, 3.947, 8.858], [9.322, 4.366, 11.629], [8.901, 2.8, 11.146], [5.289, 8.161, 13.413], [0.333, 4.229, 12.28], [1.685, 7.072, 7.695], [0.053, 6.23, 5.957], [9.991, 10.393, 6.084], [1.025, 9.971, 6.309], [6.793, 1.813, 12.172], [6.66, 10.376, 8.545], [6.28, 5.552, 6.381], [3.852, 8.416, 7.349], [5.303, 1.534, 5.293], [3.381, 3.003, 6.141], [5.571, 2.79, 7.719], [1.128, 8.597, 5.481], [1.829, 8.61, 15.089], [5.718, 0.02, 5.74], [2.946, 6.941, 5.39], [1.254, 5.356, 20.207], [8.511, 7.57, 16.238], [6.44, 9.277, 22.014], [8.169, 10.348, 20.212], [0.746, 7.887, 19.575], [6.437, 4.03, 22.015], [3.009, 4.228, 17.46], [8.19, 3.704, 23.826], [8.19, 8.956, 23.827], [4.688, 5.145, 22.309], [9.601, 6.351, 17.519], [1.033, 0.09, 20.193], [8.62, 0.419, 16.533], [9.938, 9.279, 22.01], [1.196, 1.262, 23.773], [8.188, 10.393, 22.3], [2.842, 4.433, 19.438], [10.09, 2.325, 19.731], [6.648, 4.102, 19.398], [9.942, 1.304, 21.819], [4.69, 1.262, 23.773], [2.936, 4.032, 22.016], [4.026, 8.104, 16.165], [8.638, 7.855, 19.732], [4.69, 10.392, 22.301], [2.836, 9.5, 18.518], [1.187, 3.702, 23.834], [3.272, 1.455, 17.695], [5.476, 2.59, 18.764], [6.439, 6.555, 21.824], [2.938, 7.808, 23.405], [10.284, 1.394, 13.572], [2.938, 2.555, 23.401], [5.091, 6.695, 17.14], [9.939, 2.558, 23.401], [9.97, 4.058, 18.707], [9.882, 9.489, 19.366], [1.184, 8.955, 23.828], [1.189, 5.143, 22.308], [9.958, 6.201, 19.517], [7.046, 0.515, 17.646], [2.941, 1.308, 21.813], [7.966, 2.568, 19.925], [2.9, 7.927, 19.72], [4.684, 3.702, 23.829], [6.704, 7.39, 19.975], [2.877, 0.872, 19.486], [9.942, 4.027, 22.014], [8.182, 1.265, 23.771], [7.349, 3.985, 17.543], [1.195, 6.515, 23.777], [1.187, 10.395, 22.3], [9.31, 9.165, 17.505], [2.943, 6.558, 21.821], [2.937, 9.283, 22.018], [9.938, 6.554, 21.824], [8.19, 6.514, 23.779], [8.27, 5.636, 15.414], [6.575, 1.022, 19.526], [6.437, 1.305, 21.815], [4.69, 8.952, 23.827], [6.44, 7.806, 23.405], [0.781, 4.039, 15.787], [8.121, 5.4, 20.244], [9.939, 7.81, 23.403], [3.351, 6.458, 18.542], [4.732, 0.324, 20.175], [6.437, 2.557, 23.399], [8.191, 5.144, 22.306], [4.689, 6.512, 23.783], [4.717, 1.135, 15.588], [1.734, 2.69, 19.696], [4.876, 2.974, 16.572], [6.119, 5.998, 18.751], [1.008, 9.196, 12.135], [5.312, 5.225, 15.893], [9.135, 4.284, 16.771], [9.155, 9.122, 15.088], [5.306, 5.068, 12.402], [7.52, 0.653, 14.714], [9.838, 1.013, 18.316], [9.112, 2.396, 15.897], [3.148, 3.433, 15.133], [4.651, 4.619, 20.258], [8.431, 2.395, 13.742], [3.244, 10.26, 16.374], [1.342, 2.416, 14.374], [5.777, 1.017, 13.96], [6.761, 7.818, 17.073], [5.761, 8.467, 11.89], [4.912, 8.166, 19.972], [0.418, 9.788, 14.002], [6.509, 5.139, 14.07], [3.819, 7.418, 13.62]]}, "structure_after_r2SCAN": {"cell_angstrom": [10.5, 10.5, 29.0], "elements": "O Si O Si O O O O O O Si O Si O O O O Si O Si O O O Si O O Si O O O O Si Si Si O O Si O Si O O O O O O O Si Si Si O Si O Si Si O Si O O O O Si O Si Si O O O O O O Si O O Hf O O O O O O O Hf O O Hf O O Hf Hf Hf Hf O O O O O Hf O O O O O Hf O Hf Hf Hf O Hf O Hf Hf O O O Hf O Hf Hf O O O O Hf O O O O O O Hf O O Hf O O Hf O O Hf Hf O O O Tm O O O Zr O O O O O O O Tm Tm Zr Zr O O O Tm Zr O", "tags": "1000110001011011010110111001100111110001110011100010011110000100000001001121121222111222111222112121122121211221121121122122122221122211211222111111111111111111111111", "positions_angstrom": [[1.337, 3.028, 10.233], [8.499, 0.38, 6.39], [6.005, 5.307, 7.982], [9.253, 5.872, 6.925], [6.243, 7.556, 14.46], [7.048, 3.63, 9.729], [2.183, 1.842, 8.17], [8.112, 10.235, 7.833], [0.698, 2.908, 6.25], [6.103, 9.077, 9.362], [9.8, 2.844, 7.097], [9.648, 5.67, 10.43], [0.994, 1.746, 9.289], [5.594, 0.103, 7.363], [2.351, 2.747, 12.674], [4.916, 6.741, 10.259], [1.512, 9.627, 7.839], [6.147, 7.827, 10.408], [10.091, 1.973, 8.434], [9.17, 7.094, 9.777], [4.591, 4.174, 9.952], [7.318, 10.379, 5.378], [7.019, 1.056, 9.653], [4.411, 5.377, 11.074], [5.286, 10.002, 13.627], [7.854, 5.862, 6.092], [1.434, 7.113, 6.075], [2.66, 6.499, 15.339], [2.375, 8.543, 9.836], [1.994, 0.681, 5.81], [9.397, 4.352, 7.463], [2.481, 4.967, 15.775], [3.054, 7.974, 14.836], [1.822, 3.787, 11.584], [8.342, 4.789, 12.72], [6.466, 3.446, 14.438], [5.011, 2.874, 6.175], [5.503, 6.865, 5.874], [4.252, 7.87, 5.882], [7.652, 7.241, 10.312], [1.485, 1.098, 15.307], [0.878, 0.337, 10.074], [9.069, 6.907, 8.188], [4.816, 9.271, 5.166], [10.172, 8.334, 10.056], [2.814, 5.09, 11.391], [7.475, 2.327, 10.568], [2.5, 8.381, 8.231], [2.096, 2.129, 6.566], [8.59, 2.023, 6.367], [0.999, 9.234, 10.505], [5.71, 4.23, 5.594], [5.738, 3.947, 8.858], [9.42, 4.528, 11.524], [8.979, 2.953, 11.055], [5.372, 8.425, 13.372], [0.38, 4.324, 12.27], [1.685, 7.072, 7.695], [0.053, 6.23, 5.957], [9.991, 10.393, 6.084], [1.025, 9.971, 6.309], [6.857, 2.016, 12.037], [6.66, 10.376, 8.545], [6.28, 5.552, 6.381], [3.852, 8.416, 7.349], [5.303, 1.534, 5.293], [3.381, 3.003, 6.141], [5.571, 2.79, 7.719], [1.128, 8.597, 5.481], [1.908, 9.058, 14.965], [5.718, 0.02, 5.74], [2.946, 6.941, 5.39], [1.589, 6.002, 19.884], [8.655, 8.068, 16.043], [6.728, 9.906, 21.691], [8.482, 10.956, 19.904], [1.01, 8.456, 19.232], [6.725, 4.66, 21.692], [3.164, 4.67, 17.223], [8.478, 4.333, 23.503], [8.478, 9.585, 23.504], [4.976, 5.774, 21.986], [9.841, 6.883, 17.224], [1.267, 0.7, 19.886], [8.91, 0.954, 16.293], [10.226, 9.908, 21.687], [1.484, 1.891, 23.45], [8.476, 11.022, 21.977], [3.115, 4.958, 19.168], [10.363, 2.879, 19.441], [6.902, 4.622, 19.094], [10.23, 1.933, 21.496], [4.978, 1.891, 23.45], [3.224, 4.661, 21.693], [4.139, 8.606, 15.922], [8.92, 8.435, 19.426], [4.978, 11.021, 21.978], [3.085, 10.021, 18.341], [1.475, 4.331, 23.511], [3.438, 1.968, 17.453], [5.69, 3.119, 18.512], [6.727, 7.184, 21.501], [3.226, 8.437, 23.082], [10.373, 1.625, 13.315], [3.226, 3.184, 23.078], [5.353, 7.181, 16.718], [10.227, 3.187, 23.078], [10.266, 4.639, 18.452], [10.163, 10.041, 19.065], [1.472, 9.584, 23.505], [1.477, 5.772, 21.985], [10.24, 6.77, 19.213], [7.336, 1.09, 17.382], [3.229, 1.938, 21.49], [8.243, 3.131, 19.649], [3.198, 8.354, 19.423], [4.972, 4.331, 23.506], [6.979, 7.88, 19.466], [3.145, 1.405, 19.254], [10.23, 4.656, 21.692], [8.47, 1.894, 23.448], [7.696, 4.379, 17.284], [1.483, 7.144, 23.454], [1.475, 11.024, 21.977], [9.591, 9.716, 17.192], [3.231, 7.187, 21.498], [3.225, 9.912, 21.696], [10.226, 7.183, 21.501], [8.478, 7.143, 23.456], [8.391, 6.142, 15.206], [6.855, 1.578, 19.246], [6.725, 1.934, 21.492], [4.978, 9.581, 23.504], [6.728, 8.435, 23.082], [0.91, 4.589, 15.632], [8.354, 6.008, 19.897], [10.227, 8.44, 23.08], [3.656, 6.976, 18.149], [5.026, 0.855, 19.877], [6.725, 3.186, 23.076], [8.479, 5.773, 21.983], [4.977, 7.141, 23.46], [4.657, 1.461, 15.302], [1.996, 3.25, 19.46], [4.904, 3.304, 16.352], [6.328, 6.421, 18.333], [1.072, 9.179, 12.078], [5.432, 5.468, 15.76], [9.405, 4.829, 16.504], [9.206, 9.476, 14.781], [5.344, 5.323, 12.406], [7.654, 1.065, 14.608], [10.107, 1.6, 17.994], [9.495, 2.913, 15.471], [3.163, 3.795, 14.917], [4.924, 5.195, 19.964], [8.562, 2.654, 13.471], [3.201, 10.676, 16.224], [1.218, 2.775, 14.386], [5.89, 1.341, 13.822], [6.999, 8.399, 17.101], [6.052, 8.334, 11.923], [5.182, 8.632, 19.678], [0.471, 10.121, 13.795], [6.62, 5.401, 14.007], [3.836, 7.846, 13.418]]}, "notes_on_the_results": {"known_limit": "Where our DFT code holds a lanthanide's 4f shell in the core, it uses pslibrary's PAW files with an added f projector. That projector was set by agreement with VASP, so a repeat in VASP isn't wholly independent. "}, "run_times": ["melt and quench of 2 cells with the learned potential PET-MAD, 64 runs (166 atoms): 2,627 to 6,850 s each on 4 vCPUs (AMD EPYC, Intel Xeon).", "r²SCAN relaxation in our DFT code, 128 runs (166 atoms): 137 to 1,995 s each on 16 vCPUs (AMD EPYC, Intel Xeon).", "HSE06 single point in our DFT code, 4 runs (166 atoms): 693 to 1,357 s each on 16 vCPUs (AMD EPYC, Intel Xeon)."]}